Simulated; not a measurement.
{"material": "amorphous La₂O₃", "defect": "Ce in place of La", "method": "These results are calculated by density functional theory, in the hybrid HSE06 unless a key names another functional. The film is modelled by 6 periodic cells, with no surface, which were chosen from 9 for a low energy and a wide gap. First the learned potential PET-MAD-S 1.6 quenched them from the melt at about 400 K/ps, with springs to keep hot anions from pairing. r²SCAN then aged each by keeping whichever of over 100 local disturbances lowered it, and r²SCAN+rVV10 relaxed it to zero stress. Plain r²SCAN then relaxed its atoms once more. Each site is a random La atom of a cell. The film only relaxes about the defect, and isn't melted or annealed with it, so an impurity that was there during growth may be bonded otherwise. Our plane-wave PAW DFT code relaxed each charge at fixed volume and spin, first in r²SCAN (500 eV) from distorted starts and from the neighbouring charges' structures, and then in HSE06 (450 eV) from the best of those, at Γ. Spin–orbit coupling and zero-point motion are left out. Charged cells have Kumagai and Oba's correction, and vertical levels that of Gake et al., both in our own code, with the film's dielectric constants from perturbation theory in r²SCAN, at Γ in one to three of its cells.", "known_error": "In our tests, mostly on vacancies, H and main-group guests in oxides and nitrides, a site's thermodynamic level in HSE06 moved by 0.05 eV in VASP at the same structures (root mean square), by 0.2 in a cell four times as large, and by 0.2 with 60% more starts, which moved a mean of six sites by 0.1. Most hardly moved, and a few by 1 eV or more. Those starts moved HSE06's vertical levels by 0.4 eV, and formation energies in both HSE06 and r²SCAN by 0.2, apart from two sites in Si₃N₄. Where we compared them, HSE06's gaps of such cells lay from about 1.5 eV under measured ones (SiO₂ and AlN) to about 1 over (Nb₂O₅), so whether a level near an edge is in a real film's gap isn't settled.", "check_against_measurements": "In HSE06, eleven vertical levels in amorphous oxides were 0.9 eV from measured absorption, photoemission and detrapping energies (root mean square), which misses our bar of 0.6, though an absorption also has the attraction that these leave out. The error in a change was 1.2 eV, against 2.1 for predicting none. HSE06's thermodynamic levels in two silicate glasses failed against redox potentials in melts: under 80% of pairs were in order, and changes were worse than predicting none. A melt compensates each charge and these cells don't, and the errors follow the defect's charge, by about 1 eV for each unit.", "definitions": "A level is the Fermi level at which two relaxed charges are equal in energy, whatever barrier lies between them. A vertical level keeps the atoms of its first charge, and has no attraction between electron and hole. Each method's edges are its own highest filled and lowest empty levels of the same cell with nothing added. They can be tail states, and they and the film's own traps can lie on the miscoordinated atoms that a fast quench leaves. U is the level at which a charge gains an electron less that at which it loses one. It is given only at sites where every carrier is on or beside the defect, and the spin on the Ce changes in both steps with no bond between anions made or broken, so its mean needn't be the difference of the mean levels. A carrier counts as spread if under about half of it lies in a sphere of 15 atoms' volume. So small a cell can't hold a shallow, hydrogen-like state. A state with no unpaired electron is spin-restricted. Each method has its own state of each charge, which is the lowest that it found, except that one with a spread carrier has to be 0.7 eV lower to count, and one with a carrier trapped elsewhere 0.5 eV. Charges that weren't tried can be lower, as the film itself can trap further carriers. A bond is any contact within 0.45 Å of the covalent radii's sum that no third atom bridges at over 80°. Formation energies have the Fermi level at the method's own valence edge, and exchange atoms with fcc Ce and double hcp La. They leave out what the glass itself gained, where undoing the defect shows a gain. If the Ce held all the change, its formal valence would be the charge plus 3. An atom's spin or share is that in its Voronoi cell.", "charges_tried": ["+1", "0", "−1"], "site": "5 of 6", "place_angstrom": [7.65, 8.65, 12.23], "bonds_of_the_La_that_was_there_in_r2scan": "O at 2.38, O at 2.41, O at 2.45, O at 2.47, O at 2.52, O at 2.61, O at 2.85 Å", "the_host_cells_atoms_by_number_of_bonds_in_r2scan": {"La": {"5": 8, "6": 17, "7": 15, "8": 2}, "O": {"3": 3, "4": 47, "5": 12, "6": 1}}, "structure_before_relaxing_made_from_the_r2scan_host": {"lattice_angstrom": [[12.421, 0.421, 0.186], [0.425, 12.312, 0.241], [0.185, 0.238, 12.143]], "positions_angstrom": {"La1": [4.16, 7.69, 5.84], "La2": [9.65, 11.9, 9.86], "La3": [10.95, 7.91, 4.19], "La4": [7.41, 8.99, 4.88], "La5": [1.46, 9.87, 4.12], "La6": [0.98, 8.54, 7.6], "La7": [1.62, 6.64, 2.17], "La8": [3.49, 9.17, 10.96], "La9": [10.35, 8.55, 9.67], "La10": [2.48, 11.75, 0.96], "La11": [3.89, 10.97, 7.68], "La12": [0.43, 1.17, 6.45], "La13": [2.88, 1.97, 9.9], "La14": [11.09, 0.85, 3.43], "La15": [5.96, 11.67, 10.76], "La16": [8.38, 11.49, 2.75], "La17": [4.83, 6.02, 12.04], "La18": [8.47, 5.75, 6.68], "La19": [6.52, 2.39, 9.13], "La20": [6.88, 8.6, 8.55], "La21": [10.77, 6.17, 0.32], "La22": [4.8, 8.68, 2.32], "La23": [4.47, 5.54, 8.35], "La24": [11.04, 4.44, 4.1], "La25": [4.81, 12.5, 3.65], "La26": [1.34, 4.95, 6.2], "La27": [11.62, 10.38, 1.04], "La28": [1.58, 5.58, 10.2], "La29": [1.01, 11.6, 9.94], "La30": [7.2, 2.44, 3.92], "La31": [7.83, 6.08, 2.73], "La32": [10.48, 10.85, 6.29], "La33": [9.29, 2.31, 6.63], "La34": [1.57, 3.12, 1.08], "La35": [8.09, 5.39, 10.48], "La36": [11.13, 4.41, 8.86], "La37": [4.08, 2.4, 6.28], "La38": [5.24, 2.47, 0.69], "La39": [7.07, 12.0, 6.69], "La40": [11.02, 2.14, 12.18], "La41": [4.62, 4.96, 3.65], "O42": [3.0, 7.71, 3.79], "O43": [6.21, 4.19, 10.94], "O44": [0.93, 1.55, 11.61], "O45": [8.65, 6.51, 12.48], "O46": [6.22, 6.57, 7.38], "O47": [10.91, 5.13, 6.61], "O48": [0.17, 11.58, 5.33], "O49": [8.94, 6.93, 8.77], "O50": [10.26, 6.12, 2.58], "O51": [5.58, 9.43, 6.55], "O52": [8.47, 3.92, 8.38], "O53": [4.4, 3.28, 8.46], "O54": [2.92, 3.92, 11.28], "O55": [3.86, 4.99, 5.91], "O56": [12.84, 6.0, 4.26], "O57": [6.54, 7.21, 10.6], "O58": [2.16, 9.82, 9.03], "O59": [6.74, 2.1, 6.32], "O60": [6.37, 0.97, 2.03], "O61": [1.81, 2.81, 5.64], "O62": [5.86, 7.16, 4.21], "O63": [1.36, 10.24, 11.85], "O64": [5.23, 9.75, 0.22], "O65": [5.13, 9.86, 9.39], "O66": [8.86, 0.67, 4.42], "O67": [4.46, 12.48, 5.9], "O68": [12.52, 8.84, 2.68], "O69": [11.47, 10.37, 8.65], "O70": [3.43, 11.86, 10.85], "O71": [0.65, 5.27, 0.39], "O72": [5.96, 6.87, 1.39], "O73": [3.56, 6.82, 10.21], "O74": [2.58, 9.47, 6.21], "O75": [9.76, 10.01, 4.17], "O76": [1.96, 0.55, 8.1], "O77": [4.83, 2.62, 4.08], "O78": [1.05, 4.01, 8.54], "O79": [11.15, 2.11, 8.19], "O80": [6.52, 4.14, 2.39], "O81": [6.75, 11.35, 4.43], "O82": [8.04, 13.15, 10.68], "O83": [10.39, 4.28, 11.19], "O84": [0.61, 11.32, 2.32], "O85": [4.95, 1.61, 10.93], "O86": [12.11, 9.07, 5.85], "O87": [11.63, 2.87, 2.13], "O88": [8.2, 9.97, 10.22], "O89": [8.64, 4.17, 4.69], "O90": [7.45, 9.22, 2.36], "O91": [10.29, 12.47, 1.75], "O92": [10.29, 8.6, -0.15], "O93": [3.28, 4.7, 1.86], "O94": [2.38, 6.64, 7.57], "O95": [11.16, 2.42, 5.19], "O96": [3.21, 1.4, 1.52], "O97": [11.44, 12.35, 11.29], "O98": [5.79, 12.6, 8.54], "O99": [9.22, 12.53, 7.67], "O100": [3.27, 7.61, 0.82], "O101": [3.46, 10.71, 2.91], "O102": [8.82, 7.14, 4.86], "O103": [11.84, 6.82, 9.96], "O104": [8.43, 9.8, 6.94], "Ce105": [7.65, 8.65, 12.23]}}, "gap_in_hse06_ev": 4.7, "gap_in_r2scan_ev": 3.69, "levels": [{"charges": "+1/0", "above_valence_edge_in_hse06_ev": 2.76, "below_conduction_edge_in_hse06_ev": 1.93, "above_valence_edge_in_r2scan_ev": 2.43}, {"charges": "0/−1", "above_valence_edge_in_hse06_ev": 3.88, "below_conduction_edge_in_hse06_ev": 0.81, "above_valence_edge_in_r2scan_ev": 3.24, "notes_on_hse06": ["Here a carrier lies mainly on the film's atoms beyond the defect's first neighbours at charge −1, in a trap that the film has anyway or that the defect made."]}], "vertical_levels": [{"from_charge": "+1", "to_charge": "0", "above_valence_edge_in_hse06_ev": 4.13, "below_conduction_edge_in_hse06_ev": 0.57}, {"from_charge": "0", "to_charge": "+1", "above_valence_edge_in_hse06_ev": 1.38, "below_conduction_edge_in_hse06_ev": 3.32}], "states_in_hse06": [{"charge": "+1", "unpaired_electrons": 0, "lowest_of_the_charges_tried_at_fermi_levels": "below 2.76 eV", "formation_energy_in_r2scan_ev": -2.38, "correction_included_in_hse06_ev": 0.05, "bonds_of_the_added_Ce": "O at 2.19, O at 2.23, O at 2.24, O at 2.28, O at 2.29, O at 2.35 Å", "unpaired_electrons_tried_in_either_method": [0], "starts": {"HSE06": 2, "r²SCAN": 8}, "largest_force_ev_per_angstrom": 0.037, "relaxed_positions_of_atoms_that_moved_over_0.15_angstrom": {"O45": [8.66, 6.73, 12.39], "O64": [5.35, 9.63, 0.16], "O69": [11.36, 10.22, 8.6], "O88": [8.24, 9.85, 10.39], "O89": [8.7, 4.11, 4.83], "O90": [7.52, 9.09, 2.14], "O92": [10.67, 8.53, -0.14], "O103": [11.77, 6.66, 10.0], "Ce105": [7.41, 8.59, 12.19]}}, {"charge": "0", "unpaired_electrons": 1, "carriers": "on or beside the defect", "lowest_of_the_charges_tried_at_fermi_levels": "above 2.76 eV and below 3.88 eV", "formation_energy_in_r2scan_ev": 0.04, "bonds_of_the_added_Ce": "O at 2.35, O at 2.39, O at 2.41, O at 2.43, O at 2.45, O at 2.50, O at 3.12 Å", "atoms_with_most_spin": [{"atom": "Ce105", "spin": 0.99}], "unpaired_electrons_tried_in_either_method": [1], "starts": {"HSE06": 1, "r²SCAN": 12}, "largest_force_ev_per_angstrom": 0.026, "relaxed_positions_of_atoms_that_moved_over_0.15_angstrom": {"O69": [11.39, 10.25, 8.6], "O92": [10.47, 8.57, -0.13]}}, {"charge": "−1", "unpaired_electrons": 2, "carriers": "some trapped elsewhere in the film", "lowest_of_the_charges_tried_at_fermi_levels": "above 3.88 eV", "formation_energy_in_r2scan_ev": 3.28, "correction_included_in_hse06_ev": 0.06, "bonds_of_the_added_Ce": "O at 2.34, O at 2.37, O at 2.40, O at 2.45, O at 2.45, O at 2.69, O at 2.87 Å", "atoms_with_most_spin": [{"atom": "Ce105", "spin": 0.99}, {"atom": "La28", "spin": 0.2, "from_the_added_atom_angstrom": 7.0, "bonds": "O at 2.31, O at 2.35, O at 2.38, O at 2.41, O at 2.44 Å"}, {"atom": "La9", "spin": 0.16, "from_the_added_atom_angstrom": 3.6, "bonds": "O at 2.31, O at 2.33, O at 2.34, O at 2.41, O at 2.69 Å"}, {"atom": "La6", "spin": 0.15, "from_the_added_atom_angstrom": 7.2, "bonds": "O at 2.27, O at 2.35, O at 2.35, O at 2.36, O at 2.47 Å"}], "other_minima": [{"uncorrected_energy_over_this_in_hse06_ev": 0.41, "unpaired_electrons": 2}], "unpaired_electrons_tried_in_either_method": [2], "starts": {"HSE06": 3, "r²SCAN": 11}, "largest_force_ev_per_angstrom": 0.039, "relaxed_positions_of_atoms_that_moved_over_0.15_angstrom": {"La1": [4.03, 7.75, 5.75], "La2": [9.64, 11.54, 9.99], "La8": [3.35, 9.13, 10.86], "La9": [10.49, 8.19, 10.03], "La12": [0.55, 1.1, 6.34], "La13": [3.01, 2.07, 9.93], "La21": [10.75, 5.32, 0.53], "La28": [1.51, 5.64, 10.33], "La29": [1.15, 11.87, 9.97], "La31": [7.71, 6.2, 2.84], "La32": [10.43, 10.7, 6.36], "La33": [9.4, 2.2, 6.69], "La36": [11.21, 4.23, 8.93], "La40": [11.01, 1.96, 12.21], "O43": [6.35, 4.18, 11.11], "O45": [9.14, 6.88, 11.95], "O47": [11.05, 5.1, 6.72], "O50": [10.06, 6.01, 2.64], "O58": [2.07, 10.07, 8.92], "O59": [6.88, 2.05, 6.42], "O63": [1.46, 10.39, 11.84], "O64": [4.97, 9.83, 0.19], "O65": [4.99, 9.82, 9.33], "O67": [4.21, 12.52, 5.84], "O69": [11.2, 9.97, 8.57], "O70": [3.43, 12.02, 10.81], "O72": [6.12, 6.91, 1.24], "O76": [2.09, 0.77, 8.06], "O78": [1.12, 4.16, 8.59], "O79": [11.38, 2.02, 8.14], "O80": [6.56, 4.22, 2.58], "O82": [8.04, 13.0, 10.57], "O83": [10.12, 3.86, 11.26], "O87": [11.51, 3.06, 2.06], "O88": [7.81, 10.01, 10.2], "O89": [8.71, 4.09, 4.92], "O92": [9.96, 9.46, -0.36], "O94": [2.35, 6.79, 7.38], "O99": [9.33, 12.41, 7.72], "O103": [11.59, 6.19, 10.37], "O104": [8.26, 9.84, 6.9]}}]}